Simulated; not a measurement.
{"formula": "Co", "space_group": "P6_3/mmc", "property": "relaxed structure and ground state", "method": {"name": "OFR2", "program": "VASP 6.6.1", "in_general": "The crystal is relaxed with density functional theory in VASP, a plane-wave PAW code, using OFR2, a meta-GGA functional that takes the density's Laplacian in place of the orbitals' kinetic energy, with spin. DFT starts from a learned potential's guess (PET-MAD or PET-OMat) where that lies near the starting structure, and from the starting structure too where the guess goes far. A few collinear magnetic orders are tried wherever a moment survives, and the relaxation keeps the starting symmetry unless such an order lowers it. All this is at 0 K, for perfectly ordered crystals, without zero-point energy, spin–orbit coupling, a Hubbard U or long-range dispersion forces. VASP gives the energies, forces and stresses, and our own optimiser moves the atoms and the cell, with the stress corrected for the finite cutoff. In our tests 14 of 17 magnets with up to four atoms gave a result, for 4 to 38 core-hours each, and most larger ones hadn't after three hours on 16 CPUs. Its stress missed its energy's slope by enough to move the volumes of elemental H, Mn and Fe by 4 to 5%, and its forces on Zr were noisy by up to 0.08 eV/Å. Two elements that it doesn't take here converged in it to energies that seem too low by over 0.1 eV per atom, and a compound could do the same."}, "values": {"volume_Å3_per_atom": 10.4, "density_g_per_cm3": 9.41, "formation_energy_eV_per_atom": 0.0, "band_gap_eV": 0.0, "magnetic_order": "ferromagnetic", "net_spin_moment_μB_per_formula_unit": 1.62, "largest_atomic_spin_moment_μB": 1.71}, "structure": {"cell": {"a": 2.458, "c": 3.976}, "sites": [["Co", "2c", "1/3", "2/3", 0.25]], "relaxed_in": "OFR2", "starting_structure": "a measured one from the Crystallography Open Database", "before_relaxation": {"space_group": "P6_3/mmc", "cell": {"a": 2.507, "c": 4.07}, "sites": [["Co", "2c", "1/3", "2/3", 0.25]]}}, "measured": ["Measured at an unlisted temperature: a = 2.507 Å and c = 4.070 Å (Taylor and Floyd, Acta Crystallographica, 1950; COD 9010967). The relaxed volume is 6.1% smaller."], "notes_on_the_results": {"notes": ["Relaxed Co: space group P6_3/mmc, 2 atoms in the primitive cell, 10.40 Å³ per atom, 9.41 g/cm³", "Neighbours: Co has 12 Co (6 at 2.44 and 6 at 2.46 Å) [anticuboctahedron].", "Formation energy: 0.000 eV per atom, from ferromagnetic hcp Co (space group P6_3/mmc).", "Magnetism: ferromagnetic, with a net moment of 1.62 μB per formula unit (μ₀M = 1.813 T). The moments within atomic spheres, whose radii are about 0.4 of each atom's shortest bond and so grow with it, are Co 1.71 μB.", "This is the lowest state found from nine collinear starts. On the structure relaxed from parallel spins, rougher runs with fewer k-points give the states these energies in meV per Co, by the share of Co–Co pairs that are opposed: parallel, 0; 1/4 at 2.45 Å and half at 3.46 Å, +135; half at 2.45 Å and 2/3 at 3.46 Å (1.3 μB on Co), +192; half at 2.45 Å and all at 3.46 Å (1.2 μB on Co), +218. With each relaxed and with the full k-points, the best other state lies 119 meV per Co higher. The list leaves out further states, from +237 up.", "Band gap (OFR2): none, so it is a metal. The density of states at the Fermi level, averaged over about 0.1 eV, is 0.81 per eV per atom. Its spin polarisation is 63%, in favour of the minority spin."]}, "run_times": {"this_calculation": ["VASP, OFR2 single point, 7 runs (light settings): from 50 s (2 atoms, 2,250 k-points) to 3.7 min (4 atoms, 1,125 k-points, spin-polarised) on 4 vCPUs (AMD EPYC), summing to 13 min.", "VASP, OFR2 single point, 5 runs (spin-polarised, light settings): from 2.0 min (4 atoms, 1,280 k-points) to 6.9 min (4 atoms, 1,500 k-points) on 16 vCPUs, summing to 22 min.", "The learned potential PET-OMat, finite-difference Hessian to precondition DFT's relaxation, 4 runs: from 7 s to 12 s (both of those: 2 atoms) on 4 vCPUs (AMD EPYC), summing to 38 s.", "VASP, OFR2 relaxation, 3 runs (spin-polarised): from 2.0 min (2 atoms, 2,560 k-points, 3 steps) to 3.6 min (4 atoms, 576 k-points, 4 steps) on 16 vCPUs, summing to 9.1 min.", "VASP, OFR2 relaxation (4 atoms, 3,388 k-points, spin-polarised, 3 steps): 7.4 min on 32 vCPUs (AMD EPYC).", "VASP, OFR2 single point with band energies (2 atoms, 6,776 k-points, bands at 356 k-points, spin-polarised): 2.6 min on 16 vCPUs (AMD EPYC).", "Together these used 14 vCPU-hours."]}}